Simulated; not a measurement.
{"formula": "HgI2", "space_group": "P4_2/nmc", "property": "electric field gradients and quadrupole couplings", "method": {"name": "r²SCAN+rVV10", "program": "dft", "known_error": "These runs use's own PAW data, which differ from the ground state's."}, "notes": ["The gradients are for atoms at rest. Vzz is the tensor's principal value of largest size. A coupling is the size of eQVzz/h, for the isotope's tabulated quadrupole moment Q (Stone, IAEA, INDC(NDS)-0833, 2021). A site's number counts its element's sites in the structure's order.", "Spin–orbit coupling is left out, which can move the gradients at and beside Hg and I. In our tests it moved some heavy elements' by next to nothing, and Bi's in Bi₂Se₃ by over half.", "We haven't compared a gradient at Hg with measurement, so the known error doesn't cover it.", "The remaining notes are on the crystal's structure and ground state.", "The gap of a halide in r²SCAN+rVV10 is typically 25 to 35% too narrow, by our tests.", "With spin–orbit coupling a gap in r²SCAN+rVV10 is usually too narrow, so it needn't be nearer the real one than the gap without."], "caution": "The crystal's structure or ground state is in some doubt; see the notes after the results.", "structure": {"origin_choice": 2, "cell": {"a": 8.845, "c": 12.345}, "sites": [["Hg", "8g", 0.25, 0.001, 0.1243], ["I", "4c", 0.75, 0.25, 0.0162], ["I", "4d", 0.25, 0.25, 0.4807], ["I", "8f", 0.5153, 0.4847, 0.25]], "relaxed_in": "r²SCAN+rVV10", "starting_structure": "a measured one from the Crystallography Open Database"}, "values": {"sites": {"Hg": {"Vzz_1e21_V_per_m2": 2.72, "asymmetry": 0.31, "Vzz_axis": "at 59° to its shortest bond (to I)", "isotope": "201Hg", "quadrupole_coupling_size_MHz": 25.5, "highest_NQR_line_MHz": 12.9}, "I1": {"Vzz_1e21_V_per_m2": -51.3, "asymmetry": 0.42, "isotope": "127I", "quadrupole_coupling_size_MHz": 853, "highest_NQR_line_MHz": 248}, "I2": {"Vzz_1e21_V_per_m2": -51.8, "asymmetry": 0.41, "isotope": "127I", "quadrupole_coupling_size_MHz": 861, "highest_NQR_line_MHz": 250}, "I3": {"Vzz_1e21_V_per_m2": -51.2, "asymmetry": 0.43, "isotope": "127I", "quadrupole_coupling_size_MHz": 851, "highest_NQR_line_MHz": 247}}}, "ground_state": {"method": "r²SCAN+rVV10", "program": "dft", "energy_above_hull_meV_per_atom": 5, "magnetic_order": "none"}, "notes_on_the_results": {"notes": ["The remaining notes are on the crystal's structure and ground state.", "The crystal lies 5 meV per atom above another structure of this formula, a measured one (COD 1535615) in space group Cmc2_1.", "The ground state's band edges weren't searched for again with spin–orbit coupling, so its gap with that may be too wide."]}, "run_times": {"this_property": ["r²SCAN+rVV10 single point with electric field gradients (24 atoms, 36 k-points): 42 s on 4 vCPUs (Intel Xeon)."]}}